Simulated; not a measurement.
{"fragment": "SiH2I", "formula": "SiH2I", "face": "NiSi(010)", "about": "Part of a network of reactions for the thermal atomic layer deposition of NiSi on itself. The slab was cut from the crystal at rev-vdW-DF2's lattice (a = 5.156, b = 3.364, c = 5.600 Å), and is 6.7 Å thick, with its lowest 40% of atoms held and Ni and Si outermost. In rev-vdW-DF2 its surface energy is 16% above that of the lowest face that was tried, (111), at chemical potentials midway between those of the film's equilibria with its two neighbouring solids. In rev-vdW-DF2's tests of this slab with Cl, CO and an adatom, a finer k-mesh than the energies' moved an energy of adsorption by up to 0.01 eV (0.9%), a wider cell (where the site was the same) by 0.05 eV (3.9%), and more held layers by 0.03 eV (2.3%), where the percentages are of those energies' mean size. Large adsorbates in the wide cell also shift the top atoms sideways, by up to 0.5 Å, which those tests don't cover. ", "method": "Plane-wave PAW DFT. rev-vdW-DF2 made the structures and vibrations, from starts that learned potentials proposed, and r²SCAN+rVV10, optB88-vdW and RPBE are single points on those structures. optB88-vdW is close kin to rev-vdW-DF2, so their agreement shows little, and RPBE has no dispersion, so it binds large fragments too weakly. A star marks what is adsorbed. Each fragment is alone in its cell on a clean face, where a film that grows is crowded and rough. Energies are electronic, with no zero-point energy unless they say so. The slab is Ni40Si40, with its lowest 32 atoms held, in a cell of 1.16 nm² by 22.5 Å, with a dipole correction. Its k-mesh is 2×2 shifted for structures and 3×3 shifted for energies, which are extrapolated from a Gaussian smearing of 0.2 eV. Each energy had a search for lower electronic states. rev-vdW-DF2's also tested for a magnet, and the other methods have spin only where it found one. Free molecules and solids were relaxed in rev-vdW-DF2 too, in cells and meshes of their own, and each method has one cutoff for them and the slab. Atoms count as bonded within 1.22 times the sum of their covalent radii plus 0.1 Å, and hollows of different stacking aren't told apart. Wavenumbers are with the slab held still, so by the reduced mass the stretch of a bond to one of its atoms is too low, by up to about half where that atom is much the lighter.", "search": "The learned potential PET-MAD relaxed 40 starts, which were made by docking it at random sites. It then tried 16 changes to the lowest. Another learned potential relaxed 96 more starts. DFT relaxed 5 of the proposed structures.", "known_errors": ["Against 9 binding energies of H, O and small molecules on Ru, Rh and Ir, derived from measurements, the mean absolute error was 0.33 eV (29% of the mean size) in rev-vdW-DF2, 0.49 (43%) in r²SCAN+rVV10, 0.33 (29%) in optB88-vdW and 0.29 (25%) in RPBE. In rev-vdW-DF2, all of them were too strong. RPBE's error is mostly that of NH₃ and two alkanes, which it binds too weakly or not at all. In rev-vdW-DF2, 7 differences between them of over 0.2 eV (0.61 on average) were 25% off, and 100% had the right sign. So rev-vdW-DF2 missed our pass mark (0.2 eV and 25%, with differences under 50% off and 85% right in sign). Trends between faces are barely tested. No measured case had a halogen, a precursor or a large ligand, or was on Mo or a compound.", "A random 75 early fragments were searched again, about three times as hard and from another seed. In rev-vdW-DF2 that found a state over 0.1 eV lower (3% of a mean formation energy) in 6 of them, by at most 0.8 eV. The larger ones among them had had about 50 to 65 starts on PET-MAD, where later ones have 112."], "first_starts_that_became_something_else_on_PET-MAD": {"SiH2* + I*": 16, "SiHI* + H*": 2, "SiH* + H* + I*": 1}, "formation_energy_eV": {"reaction": "SiH4(g) + HI(g) → SiH2I* + 1.5 H2(g)", "rev-vdW-DF2": -1.85, "r²SCAN+rVV10": -2.03, "optB88-vdW": -1.85, "RPBE": -1.04, "range": "0.99 eV, 58% of their mean size (0.18 eV without RPBE)", "signs": "agree"}, "in_rev-vdW-DF2": {"bonded": "Si to 1 Si; I to 1 Ni", "bonds_to_the_slab_Å": {"Si1–Si(s)": [2.33], "I4–Ni(s)": [2.69]}, "own_bonds_Å": {"Si1–H2": 1.5, "Si1–H3": 1.5, "Si1–I4": 2.55}, "bader_charge_e": -0.12, "bader_charges_e": {"Si1": 1.54, "H2": -0.63, "H3": -0.63, "I4": -0.4}, "work_function_eV": {"clean": 5.01, "with_it": 4.74}, "d_band_centre_of_the_bonded_atoms_when_clean_eV": -1.77, "largest_move_of_a_slab_atom_Å": 0.22, "wavenumbers_cm-1": "31 53 68 77 252 309 384 583 671 872 2111 2141", "poses_and_their_eV_above_it_on_the_structures_mesh": [["Si to 1 Si; I to 1 Ni", 0.0], ["Si to 1 Si; I to 1 Ni", 0.02], ["Si to 1 Ni and 1 Si; H to 1 Ni; I to 1 Si", 0.13], ["Si to 1 Ni and 1 Si; H to 1 Ni; I to 1 Ni", 0.15]], "structure_Å": "Si1 0.00 0.00 2.22; H2 -0.15 -1.46 2.50; H3 -0.69 0.78 3.29; I4 2.48 0.39 2.64; Si(s) -0.58 0.58 0.04; Ni(s) 3.09 -0.26 0.10"}, "run_times": ["a search for a fragment's poses with the learned potential PET-MAD (84 atoms): 262 s on 16 vCPUs (Intel Xeon).", "relaxations with a learned potential, and not DFT (84 atoms): 11 s on one shared H100.", "rev-vdW-DF2 relaxation of a slab, 6 runs (80 to 84 atoms): 40 to 250 s each on 16 vCPUs (AMD EPYC, Intel Xeon).", "rev-vdW-DF2 single point on a slab, with a search for lower electronic states, 3 runs (80 to 84 atoms): 25 to 288 s each on 16 vCPUs (AMD EPYC, Intel Xeon).", "r²SCAN+rVV10 single point on a slab, with a search for lower electronic states, 2 runs (80 to 84 atoms): 123 to 243 s each on 16 vCPUs (AMD EPYC, Intel Xeon).", "optB88-vdW single point on a slab, with a search for lower electronic states, 2 runs (80 to 84 atoms): 48 to 54 s each on 16 vCPUs (Intel Xeon).", "RPBE single point on a slab, with a search for lower electronic states, 2 runs (80 to 84 atoms): 28 to 116 s each on 16 vCPUs (AMD EPYC, Intel Xeon).", "rev-vdW-DF2 force constants of an adsorbate by finite differences in the DFT code (84 atoms): 1,018 s on 16 vCPUs (Intel Xeon)."]}